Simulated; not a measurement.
{"formula": "MoCr2", "space_group": "Fd-3m", "property": "Bader charges", "method": {"name": "r²SCAN, with Bader's analysis of the density", "program": "our DFT code", "known_error": "In our tests on over 100 crystals, our DFT code's and VASP's mean charges of an element differed by 0.01 e in the median, and by about 0.3 e at most, in perchlorates, where our DFT code's match a calculation with all the electrons."}, "notes": ["A Bader charge is not an oxidation state: in a salt it's usually smaller, and in an alloy it also counts how the atoms share the space.", "Our own script averages the atoms' charges, and gives any maximum of the density on a bond between two like atoms of a non-metal or metalloid to those atoms.", "Electrons between the atoms, as in an electride, count as an atom's unless the density has a maximum there."], "structure": {"origin_choice": 2, "cell": {"a": 6.769}, "sites": [["Mo", "8a", 0.125, 0.125, 0.125], ["Cr", "16d", 0.5, 0.5, 0.5]], "relaxed_in": "r²SCAN", "starting_structure": "a calculated one from the Open Quantum Materials Database"}, "values": {"mean_charges_e": {"Mo": 0.11, "Cr": -0.06}, "mean_basin_volumes_Å3": {"Mo": 15.8, "Cr": 11.5}}, "ground_state": {"method": "r²SCAN", "program": "our DFT code", "energy_above_hull_meV_per_atom": 305, "magnetic_order": "none"}, "run_times": {"this_property": ["Our DFT code, r²SCAN single point with Bader charges (6 atoms, 11×11×11 k-mesh): 11 s on 4 vCPUs (AMD EPYC)."]}}